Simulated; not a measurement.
{"formula": "Ba2ZnWO6", "space_group": "Fm-3m", "property": "relaxed structure and ground state", "method": {"name": "LAK", "program": "VASP 6.6.1", "in_general": "The crystal is relaxed with density functional theory in VASP, a plane-wave PAW code, using LAK, a meta-GGA functional, with spin. DFT starts from a learned potential's guess (PET-MAD or PET-OMat) where that lies near the starting structure, and from the starting structure too where the guess goes far. A few collinear magnetic orders are tried wherever a moment survives, and the relaxation keeps the starting symmetry unless such an order lowers it. All this is at 0 K, for perfectly ordered crystals, without zero-point energy, spin–orbit coupling, a Hubbard U or long-range dispersion forces. VASP gives the energies, forces and stresses, and our own optimiser moves the atoms and the cell, with the stress corrected for the finite cutoff."}, "values": {"volume_Å3_per_atom": 13.79, "density_g_per_cm3": 7.46, "formation_energy_eV_per_atom": -2.736, "band_gap_eV": 3.62, "least_direct_gap_eV": 3.66, "magnetic_order": "none"}, "structure": {"cell": {"a": 8.201}, "sites": [["Ba", "8c", 0.25, 0.25, 0.25], ["Zn", "4a", 0, 0, 0], ["W", "4b", 0.5, 0.5, 0.5], ["O", "24e", 0.2638, 0, 0]], "relaxed_in": "LAK", "starting_structure": "a calculated one from the Materials Project", "before_relaxation": {"space_group": "Fm-3m", "cell": {"a": 8.261}, "sites": [["Ba", "8c", 0.25, 0.25, 0.25], ["Zn", "4a", 0, 0, 0], ["W", "4b", 0.5, 0.5, 0.5], ["O", "24e", 0.2623, 0, 0]]}}, "notes_on_the_results": {"notes": ["Relaxed Ba₂ZnWO₆: space group Fm-3m, 10 atoms in the primitive cell, 13.79 Å³ per atom, 7.46 g/cm³", "Neighbours: Ba has 12 O at 2.90 Å [BaO₁₂ cuboctahedron]. Zn has 6 O at 2.16 Å [ZnO₆ octahedron]. W has 6 O at 1.94 Å [WO₆ octahedron]. O has 1 W at 1.94 Å, 1 Zn at 2.16 Å (W–O–Zn 180°) and 4 Ba at 2.90 Å. The shortest Ba–Zn distance is 3.55 Å and Ba–W 3.55 Å.", "Formation energy: −2.736 eV per atom, from bcc Ba (space group Im-3m), hcp Zn (space group P6_3/mmc), bcc W (space group Im-3m) and O₂ molecules.", "Magnetism: no moments survive from a start with parallel spins.", "Band gap (LAK): 3.62 eV, indirect, from Γ to X. The least direct gap is 3.66 eV, at X."]}, "run_times": {"this_calculation": ["VASP, LAK single point, 2 runs (10 atoms): 70 s (5×5×5 k-mesh) and 4.4 min (4×4×4 k-mesh, spin-polarised, light settings) on 4 vCPUs (AMD EPYC).", "The learned potential PET-OMat, finite-difference Hessian to precondition DFT's relaxation (10 atoms): 9 s on 4 vCPUs (AMD EPYC).", "VASP, LAK relaxation (10 atoms, 4×4×4 k-mesh, 3 steps): 2.9 min on 4 vCPUs (AMD EPYC).", "VASP, LAK single point with band energies (10 atoms, 4×4×4 k-mesh, bands at 56 k-points): 3.8 min on 4 vCPUs (AMD EPYC).", "Together these used 49 vCPU-minutes."]}}